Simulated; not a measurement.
{"material": "amorphous SiO₂/largely crystalline HfO₂ with an oxide layer of 75% Al and 25% Hg", "family": "dipole layers between amorphous silica and largely crystalline hafnia", "design": {"dopant": "Al", "codopant": "Hg", "share": 25}, "added_cations_1e14_per_cm2": {"Al": 5.44, "Hg": 1.81}, "method": "Learned potentials made this structure. NEP89 quenched the two films, and PET-MAD relaxed them, and then, with every mass set to 25 u, melted the middle of the stack at 5000 K, held it at 3200 K for 4.5 ps, cooled it to 1400 K in 9 ps and then to 100 K, and relaxed it. r²SCAN at 500 eV (PAW, Γ point, dipole correction) then relaxed it for up to 12 steps, towards 0.12 eV/Å. Atoms tagged 0 stayed where the potentials put them, and those tagged 2 moved as one body. The undoped stacks' and crystalline oxides' values were calculated beforehand in the DFT code, with the same PAW files. A threshold shift is the vacuum step of a blank, which is the same stack with a layer of HfO₂, less this stack's.", "check_against_measurements": "This method missed its check: for six elements, differences between mean shifts were 0.32 V off, where 0.25 was allowed and predicting no change gives 0.44. That supports a large change's direction, and not its size. The other quantities are unchecked. Measured with Al alone, in other stacks: +40 mV for each 10¹⁴/cm² (Suarez-Segovia et al., IEEE Electron Device Letters), and +0.12 V for 0.56 nm of its oxide (Zheng et al., IEEE Transactions on Electron Devices, 2022). No measured shift was compared for Hg.", "limits": "There is no silicon channel, gate metal or fixed charge, and the layer was put at the interface by hand. The potentials have no explicit long-range electrostatics. PET-MAD's energies favour large dipoles more than r²SCAN's do, so it probably exaggerates differences between layers. The slab's free faces can set its gap. The melt's height is fixed by an assumed volume for each oxide, which the added thickness mostly repeats.", "note": "This is one small glass. Its step scatters from glass to glass by 0.6 to 1.2 V, depending on the layer, so only the mean of many is a prediction. A state's shares are as the DFT code divides it among the atoms, and another division would give other shares.", "zero_of_the_shifts": "The blank only adds HfO₂ to HfO₂, which should shift nothing, yet its vacuum step lies 0.26 ± 0.05 V from that of the stack with no layer, for an unknown cause. So the zero of these shifts is unsure by about that much, and those from the blank were mostly more negative than the measured ones.", "threshold_shift_of_all_cells_V": {"mean": -0.363, "standard_error": 0.088, "cells": 101, "mean_from_the_stack_with_no_layer": -0.082}, "r2SCAN": {"vacuum_step_hafnia_less_silica_eV": 0.413, "slab_gap_eV": 3.001, "highest_filled_state_shares": {"O": 0.94, "Si": 0.0, "Hf": 0.05, "Al": 0.0, "Hg": 0.0}, "lowest_empty_state_shares": {"O": 0.58, "Si": 0.18, "Hf": 0.0, "Al": 0.01, "Hg": 0.21}, "threshold_shift_V": -2.035, "largest_force_left_eV_per_angstrom": 0.127, "dopants": {"Al": {"effective_coordination_number": 3.78, "oxygen_bond_angstrom": 1.769, "share_of_its_oxygens_on_Si": 0.64, "share_of_its_oxygens_on_Hf": 0.5}, "Hg": {"effective_coordination_number": 2.01, "oxygen_bond_angstrom": 1.967, "share_of_its_oxygens_on_Si": 1.0, "share_of_its_oxygens_on_Hf": 0.0}}, "Si_O_Si_bridges": 37, "oxygens_on_one_Si": 22, "O_O_bonds": 0}, "structure_from_the_learned_potentials": {"cell_angstrom": [10.5, 10.5, 28.0], "elements": "O Si O Si O O O Si Si Si Si O O O O O O O Si O O O O O O O O Si Si O O O Si Si Si Si O O O O O Si O Si Si O O Si O O O Si Si Si O O Si O O O O O O O O O O Si Si O O Si O O O O Hf O Hf O Hf O O O O O O O Hf O O O O Hf O Hf Hf Hf Hf Hf O O O O O O O O Hf Hf O O O O O O O O Hf Hf O O Hf O Hf O O Hf O Hf O Hf O O Hf O Hf O Hf Hf O Hf O O O Al Al Al O O O Al O Al O O O O Hg O O Hg Al", "tags": "1110001101110111100011001101110100101100111100011110000000010000010000011221121111111212211212212211222212111121112221121222222221121121221211221111111111111111111", "positions_angstrom": [[9.6, 4.273, 11.918], [4.034, 2.053, 14.943], [6.427, 2.76, 9.47], [8.991, 2.382, 6.146], [5.299, 9.043, 7.045], [9.316, 6.219, 5.06], [1.613, 9.538, 13.343], [9.283, 10.239, 10.557], [4.609, 7.704, 7.628], [2.251, 5.428, 11.182], [5.948, 4.308, 9.962], [2.674, 1.72, 10.425], [9.418, 9.768, 7.407], [10.421, 0.466, 11.425], [7.086, 5.369, 9.531], [3.422, 6.535, 11.169], [4.599, 4.871, 9.194], [3.86, 3.095, 7.933], [1.38, 1.75, 6.505], [6.755, 5.609, 5.052], [2.423, 4.371, 12.388], [4.517, 7.897, 9.242], [10.026, 8.776, 5.059], [5.055, 3.831, 5.793], [8.759, 6.73, 11.67], [8.586, 1.012, 9.719], [8.08, 2.36, 7.5], [4.441, 7.785, 10.91], [8.203, 4.207, 15.168], [9.386, 5.28, 14.878], [10.437, 7.407, 7.257], [2.688, 4.339, 17.296], [5.292, 5.45, 5.726], [2.692, 6.386, 6.077], [2.965, 1.321, 8.971], [8.342, 5.941, 8.686], [5.933, 7.45, 11.42], [9.669, 5.557, 9.502], [0.071, 2.704, 6.418], [8.96, 0.892, 5.441], [2.154, 4.537, 9.738], [0.425, 9.308, 14.406], [0.851, 6.202, 11.329], [0.009, 6.436, 15.107], [9.948, 10.167, 5.909], [8.339, 5.241, 7.245], [8.464, 3.611, 5.227], [7.431, 1.634, 8.789], [8.058, 9.504, 11.302], [10.315, 7.782, 14.203], [5.193, 2.581, 15.938], [4.161, 2.634, 6.411], [5.199, 0.071, 7.56], [8.218, 5.172, 5.626], [0.951, 0.298, 5.906], [2.693, 2.35, 5.739], [10.4, 7.28, 5.627], [2.547, 5.174, 7.17], [3.906, 0.121, 8.538], [10.055, 9.051, 9.664], [8.208, 7.57, 8.526], [5.4, 6.366, 7.093], [3.919, 6.022, 5.042], [6.625, 0.3, 8.267], [1.715, 1.569, 8.068], [5.636, 4.239, 11.53], [4.995, 1.237, 6.434], [9.597, 8.398, 8.257], [3.162, 4.442, 8.498], [3.12, 7.67, 6.971], [1.366, 6.71, 5.225], [9.826, 5.662, 11.153], [5.598, 0.576, 17.405], [1.912, 9.628, 22.953], [1.913, 6.131, 22.958], [0.203, 6.379, 19.222], [1.498, 5.997, 17.608], [1.91, 2.628, 22.954], [4.095, 7.795, 18.847], [5.021, 5.325, 17.096], [2.971, 9.591, 16.336], [8.097, 5.63, 19.026], [2.943, 1.128, 16.986], [5.521, 6.178, 19.324], [2.915, 6.112, 19.168], [4.317, 4.381, 20.944], [9.78, 10.452, 14.482], [9.567, 4.386, 20.943], [3.063, 7.879, 22.529], [5.419, 9.569, 19.396], [7.624, 4.374, 16.743], [9.57, 7.878, 20.944], [3.005, 7.443, 16.971], [3.06, 0.879, 22.526], [6.838, 0.881, 21.14], [4.71, 6.727, 15.594], [0.477, 9.629, 21.424], [5.728, 6.13, 21.428], [4.134, 4.457, 18.752], [9.32, 4.185, 18.831], [9.564, 0.885, 20.941], [1.592, 4.381, 21.139], [9.603, 9.633, 22.892], [9.601, 2.633, 22.894], [0.056, 1.331, 17.009], [9.605, 6.13, 22.9], [5.499, 8.02, 17.377], [1.158, 9.396, 15.885], [6.907, 9.536, 17.915], [9.522, 0.758, 18.796], [6.842, 4.382, 21.138], [8.259, 2.5, 18.648], [0.301, 2.487, 19.317], [8.195, 7.916, 17.958], [4.313, 0.88, 20.944], [7.164, 6.13, 22.957], [4.354, 9.631, 22.902], [2.684, 2.972, 14.862], [1.582, 2.631, 17.615], [8.309, 0.881, 22.526], [0.231, 4.278, 17.425], [4.354, 6.128, 22.897], [8.313, 7.88, 22.528], [1.597, 7.88, 21.138], [3.06, 4.378, 22.528], [7.161, 2.632, 22.955], [6.844, 7.879, 21.14], [5.724, 2.632, 21.428], [7.163, 9.629, 22.954], [6.879, 6.251, 17.588], [0.043, 9.472, 19.208], [5.725, 9.629, 21.429], [8.005, 10.116, 19.357], [5.546, 2.752, 18.905], [0.474, 2.631, 21.425], [3.118, 9.586, 18.415], [8.311, 4.381, 22.527], [1.588, 0.88, 21.137], [4.128, 0.885, 18.767], [0.476, 6.131, 21.428], [8.074, 0.524, 16.891], [6.732, 2.3, 17.219], [4.319, 7.886, 20.947], [4.351, 2.63, 22.896], [4.906, 2.572, 13.534], [9.356, 1.077, 15.724], [3.337, 9.466, 13.374], [9.625, 7.88, 19.075], [6.615, 6.751, 15.558], [3.736, 0.458, 14.553], [7.097, 4.351, 14.038], [2.604, 4.589, 14.141], [2.994, 2.595, 19.102], [7.564, 7.887, 11.469], [0.027, 6.939, 16.643], [8.585, 2.608, 15.306], [1.492, 5.705, 14.922], [3.942, 9.084, 11.758], [3.87, 2.103, 11.924], [4.306, 5.271, 14.152], [3.904, 8.462, 14.738], [10.101, 2.4, 11.691], [5.582, 4.273, 13.299]]}, "structure_after_r2SCAN": {"cell_angstrom": [10.5, 10.5, 28.0], "elements": "O Si O Si O O O Si Si Si Si O O O O O O O Si O O O O O O O O Si Si O O O Si Si Si Si O O O O O Si O Si Si O O Si O O O Si Si Si O O Si O O O O O O O O O O Si Si O O Si O O O O Hf O Hf O Hf O O O O O O O Hf O O O O Hf O Hf Hf Hf Hf Hf O O O O O O O O Hf Hf O O O O O O O O Hf Hf O O Hf O Hf O O Hf O Hf O Hf O O Hf O Hf O Hf Hf O Hf O O O Al Al Al O O O Al O Al O O O O Hg O O Hg Al", "tags": "1110001101110111100011001101110100101100111100011110000000010000010000011221121111111212211212212211222212111121112221121222222221121121221211221111111111111111111", "positions_angstrom": [[9.708, 4.244, 11.84], [4.346, 1.938, 15.023], [6.416, 2.743, 9.412], [8.991, 2.382, 6.146], [5.299, 9.043, 7.045], [9.316, 6.219, 5.06], [2.035, 9.585, 13.036], [9.295, 10.215, 10.563], [4.609, 7.704, 7.628], [2.337, 5.44, 11.203], [5.964, 4.284, 9.922], [2.705, 1.749, 10.438], [9.418, 9.768, 7.407], [10.464, 0.426, 11.39], [7.105, 5.34, 9.505], [3.48, 6.581, 11.179], [4.614, 4.866, 9.172], [3.86, 3.095, 7.933], [1.38, 1.75, 6.505], [6.755, 5.609, 5.052], [2.574, 4.374, 12.386], [4.598, 7.831, 9.214], [10.026, 8.776, 5.059], [5.055, 3.831, 5.793], [8.854, 6.71, 11.671], [8.578, 0.984, 9.73], [8.08, 2.36, 7.5], [4.585, 7.737, 10.858], [8.722, 4.187, 14.762], [9.793, 5.407, 14.59], [10.437, 7.407, 7.257], [3.272, 4.421, 16.994], [5.292, 5.45, 5.726], [2.692, 6.386, 6.077], [2.959, 1.311, 8.992], [8.342, 5.941, 8.686], [6.043, 7.304, 11.394], [9.698, 5.584, 9.474], [0.071, 2.704, 6.418], [8.96, 0.892, 5.441], [2.186, 4.562, 9.752], [0.906, 9.329, 14.147], [0.926, 6.195, 11.322], [0.437, 6.5, 14.933], [9.948, 10.167, 5.909], [8.339, 5.241, 7.245], [8.464, 3.611, 5.227], [7.438, 1.62, 8.79], [8.093, 9.463, 11.328], [10.817, 7.803, 13.975], [5.643, 2.649, 15.754], [4.161, 2.634, 6.411], [5.199, 0.071, 7.56], [8.218, 5.172, 5.626], [0.951, 0.298, 5.906], [2.693, 2.35, 5.739], [10.4, 7.28, 5.627], [2.547, 5.174, 7.17], [3.906, 0.121, 8.538], [10.068, 9.037, 9.657], [8.208, 7.57, 8.526], [5.4, 6.366, 7.093], [3.919, 6.022, 5.042], [6.625, 0.3, 8.267], [1.715, 1.569, 8.068], [5.705, 4.183, 11.481], [4.995, 1.237, 6.434], [9.597, 8.398, 8.257], [3.162, 4.442, 8.498], [3.12, 7.67, 6.971], [1.366, 6.71, 5.225], [9.911, 5.652, 11.123], [6.15, 0.603, 17.106], [2.556, 9.641, 22.621], [2.557, 6.144, 22.626], [0.8, 6.365, 18.923], [2.076, 6.048, 17.289], [2.554, 2.641, 22.622], [4.722, 7.825, 18.543], [5.606, 5.35, 16.807], [3.522, 9.549, 16.028], [8.686, 5.57, 18.589], [3.627, 1.19, 16.523], [6.144, 6.236, 18.983], [3.517, 6.146, 18.858], [4.961, 4.394, 20.612], [10.254, 10.443, 14.228], [10.211, 4.399, 20.611], [3.707, 7.892, 22.197], [6.04, 9.559, 19.052], [8.108, 4.265, 16.317], [10.214, 7.891, 20.612], [3.576, 7.471, 16.682], [3.704, 0.892, 22.194], [7.482, 0.894, 20.808], [5.237, 6.73, 15.305], [1.121, 9.642, 21.092], [6.372, 6.143, 21.096], [4.71, 4.495, 18.448], [9.968, 4.18, 18.544], [10.208, 0.898, 20.609], [2.236, 4.394, 20.807], [10.247, 9.646, 22.56], [10.245, 2.646, 22.562], [0.639, 1.369, 16.657], [10.249, 6.143, 22.568], [6.066, 8.053, 17.0], [1.7, 9.402, 15.598], [7.499, 9.584, 17.542], [10.148, 0.792, 18.47], [7.486, 4.395, 20.806], [8.874, 2.533, 18.325], [0.94, 2.505, 18.971], [8.738, 7.936, 17.672], [4.957, 0.893, 20.612], [7.808, 6.143, 22.625], [4.998, 9.644, 22.57], [2.976, 2.923, 14.872], [2.157, 2.699, 17.202], [8.953, 0.894, 22.194], [0.816, 4.306, 17.078], [4.998, 6.141, 22.565], [8.957, 7.892, 22.196], [2.241, 7.893, 20.806], [3.704, 4.391, 22.196], [7.805, 2.645, 22.623], [7.488, 7.892, 20.808], [6.368, 2.644, 21.096], [7.807, 9.642, 22.622], [7.47, 6.258, 17.223], [0.638, 9.48, 18.84], [6.369, 9.642, 21.097], [8.592, 10.202, 18.956], [6.152, 2.764, 18.679], [1.118, 2.644, 21.093], [3.7, 9.651, 18.1], [8.955, 4.394, 22.195], [2.232, 0.893, 20.805], [4.728, 0.889, 18.489], [1.12, 6.144, 21.096], [8.585, 0.66, 16.49], [7.247, 2.364, 16.987], [4.963, 7.899, 20.615], [4.995, 2.643, 22.564], [5.098, 2.511, 13.472], [9.911, 1.173, 15.381], [3.749, 9.508, 13.15], [10.241, 7.882, 18.706], [7.136, 6.737, 15.172], [4.149, 0.382, 14.33], [7.516, 4.236, 13.713], [2.971, 4.546, 14.108], [3.591, 2.59, 18.685], [7.638, 7.84, 11.54], [0.471, 7.012, 16.469], [9.41, 2.706, 14.706], [1.93, 5.747, 14.87], [4.27, 9.173, 11.524], [3.965, 2.096, 11.921], [4.663, 5.193, 14.032], [4.369, 8.409, 14.407], [10.18, 2.359, 11.694], [5.893, 4.127, 13.237]]}, "run_times": ["melt and quench of 2 cells with the learned potential PET-MAD, 64 runs (163 atoms): 2,232 to 5,127 s each on 4 vCPUs (AMD EPYC, Intel Xeon).", "r²SCAN relaxation, 123 runs (163 atoms): 96 to 1,731 s each on 16 vCPUs (AMD EPYC, Intel Xeon).", "HSE06 single point, 3 runs (163 atoms): 412 to 767 s each on 16 vCPUs (AMD EPYC, Intel Xeon)."]}